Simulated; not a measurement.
{"formula": "Ca6HfO8", "space_group": "Fm-3m", "property": "point defect", "of": {"defect": "Ca on Hf's site"}, "method": {"name": "HSE06 supercell at one k-point, with the atoms held where r²SCAN left them after a search in PBEsol, and corrected for its size", "program": "VASP 6.6.1, with our DFT code for the band gap and the permittivities, and pydefect 0.10.1 for the correction", "known_error": "This sort of defect wasn't checked systematically, but donors' levels deeper than 0.1 eV were 0.3 eV from measured ones on average, and anion vacancies' 0.5 eV; it binds localised holes less deeply than our study in r²SCAN, by up to 2 eV in the widest gaps."}, "notes": ["Only the nearest neighbours are listed, so longer bonds may be left out.", "The remaining notes are on the crystal's structure and ground state.", "The gap in r²SCAN is typically 20 to 30% too narrow, by our tests."], "caution": "Some of these results are doubtful; see the notes after them.", "structure": {"cell": {"a": 9.529}, "sites": [["Ca", "24d", 0, 0.25, 0.25], ["Hf", "4a", 0, 0, 0], ["O", "8c", 0.25, 0.25, 0.25], ["O", "24e", 0.2202, 0, 0]], "relaxed_in": "r²SCAN", "starting_structure": "a calculated one from the Materials Project"}, "values": {"host_band_gap_eV": 5.85, "stable_charges": [0, -1, -2], "further_charges_may_be_stable": true, "transition_levels": [{"charges": "0/-1", "above_valence_band_eV": null, "below_conduction_band_eV": null}, {"charges": "-1/-2", "above_valence_band_eV": 1.46, "below_conduction_band_eV": 4.39}]}, "ground_state": {"method": "r²SCAN", "program": "our DFT code", "energy_above_hull_meV_per_atom": 12, "magnetic_order": "none"}, "notes_on_the_results": {"notes": ["Charges from +2 to −2 were calculated, in a supercell of 60 atoms whose images lie 9.5 Å apart. There, at one mean-value k-point, away from Γ, VASP relaxed 18 defect structures with PBEsol, and then, with r²SCAN, the best at each charge that the defect held. A relaxation stops, often at its first step in the second functional, once it is predicted to gain under 4 meV more in the first or 8 meV in the second, and that gain is counted. One that runs out of steps may have up to 50 meV left. The size correction (after Kumagai and Oba) uses a static permittivity of 12.4.", "VASP then ran HSE06 on three of the defect's structures and on the perfect cell, with the atoms held. Those are the states that were stable in r²SCAN or might become so, and the hybrid hasn't tested any other charge. The valence-band top is the perfect cell's highest level, moved by r²SCAN's step from its k-point to the true top, and the gap of 5.8 eV is HSE06's by our DFT code. These values leave out spin–orbit coupling, which narrows the ground state's gap by 0.04 eV.", "As the Fermi level rises through the gap, the defect's charge goes from 0 to −1, then −2. (0/−1) isn't settled: at a charge of 0, a further hole may well be held like the one before it, but this method can't show by how much. (−1/−2) lies 1.46 eV above the valence-band top and 4.39 eV below the conduction-band bottom. It isn't known whether the defect can turn positive.", "Counting from the valence-band top, the study from r²SCAN's energies, in the same gap, has (0/−1) not settled; (−1/−2) at 1.97 eV. That study's energy at a charge of −1 isn't plain r²SCAN's, whose self-interaction tends to spread a carrier. The trapped hole's energy is taken from its orbital, as calculated in the same structure without that carrier.", "At a charge of −2, it has 6 O at 2.32 Å, where Hf had 6 O at 2.10 Å. At a charge of −1, with one unpaired electron and 76% of the atoms' spin on one O, it has 6 O at 2.23 to 2.39 Å, where Hf had 6 O at 2.10 Å.", "With self-interaction taken out, the study in r²SCAN traps a hole 1.97 eV from the valence-band top, at a charge of −1. Methods can differ by half an eV or more on such a carrier, even on one structure.", "HSE06 often makes so wide a gap too narrow, by a few tenths of an eV or, in the widest, by over 2 eV, so levels may lie further from one edge or both than is given, and one just inside the true gap may be missed."]}, "run_times": {"this_property": ["Our DFT code, r²SCAN single point (15 atoms, 4×4×4 k-mesh): 7 s on 4 vCPUs (AMD EPYC).", "Our DFT code, HSE06 single point (15 atoms, 3×3×3 k-mesh): 24 s on 16 vCPUs (AMD EPYC).", "Our DFT code, r²SCAN single point with band energies (15 atoms, 5×5×5 k-mesh, bands at 4 k-points): 7 s on 4 vCPUs (AMD EPYC).", "Our DFT code, r²SCAN DFPT Γ-point phonons, permittivity and Born charges with their ground state (15 atoms, 4×4×4 k-mesh, further k-points of its own for the field's response): 23 s on 16 vCPUs (AMD EPYC).", "pydefect, finite-size charge corrections, 24 runs: 2 to 4 s each on 4 vCPUs (AMD EPYC), summing to 66 s.", "Its runs, timed or not, include those on the perfect crystal, and the semilocal search for the defect's structures."]}}